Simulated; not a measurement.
{"formula": "RbBiCo2Cl8", "space_group": "R-3", "property": "Bader charges", "method": {"name": "r²SCAN+U+rVV10 (U = 2.3 eV on Co), with Bader's analysis of the density", "program": "our DFT code", "known_error": "In our tests on over 100 crystals, our DFT code's and VASP's mean charges of an element differed by 0.01 e in the median, and by about 0.3 e at most, in perchlorates, where our DFT code's match a calculation with all the electrons."}, "notes": ["A Bader charge is not an oxidation state: in a salt it's usually smaller, and in an alloy it also counts how the atoms share the space.", "Our own script averages the atoms' charges, and gives any maximum of the density on a bond between two like atoms of a non-metal or metalloid to those atoms.", "The values leave out spin–orbit coupling.", "The remaining notes are on the crystal's structure and ground state.", "In our tests on five chlorides and bromides, the gap in r²SCAN with a U was up to 1.5 eV too narrow.", "With spin–orbit coupling a gap in r²SCAN+U+rVV10 is usually too narrow, so it needn't be nearer the real one than the gap without.", "r²SCAN+U+rVV10 can choose the wrong magnetic order, or give one to a crystal that really has none."], "values": {"mean_charges_e": {"Rb": 0.9, "Bi": 1.78, "Co": 1.22, "Cl": -0.64}, "mean_basin_volumes_Å3": {"Rb": 29.5, "Bi": 20.2, "Co": 12.9, "Cl": 30.7}}, "structure": {"cell": {"a": 6.391, "c": 27.265}, "sites": [["Rb", "3a", 0, 0, 0], ["Bi", "3b", 0, 0, 0.5], ["Co", "6c", 0, 0, 0.2523], ["Cl", "6c", 0, 0, 0.333], ["Cl", "18f", 0.0162, 0.3564, 0.5574]], "relaxed_in": "r²SCAN+U+rVV10 (U = 2.3 eV on Co)", "starting_structure": "a calculated one from the Alexandria database"}, "ground_state": {"method": "r²SCAN+U+rVV10", "program": "our DFT code", "energy_above_hull_meV_per_atom": 64, "magnetic_order": "antiferromagnetic"}, "run_times": {"this_property": ["Our DFT code, r²SCAN+U+rVV10 single point with Bader charges (12 atoms, 196 k-points, spin-polarised): 57 s on 16 vCPUs (Intel Xeon)."]}}